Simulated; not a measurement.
{"formula": "Bi2Se", "space_group": "P-3m1", "property": "vacancy", "of": {"defect": "Se vacancy", "site": ["Se", "2c", 0, 0, 0.3616], "charge": 0}, "method": {"name": "r²SCAN+rVV10 supercell, relaxed in a fixed cell", "program": "dft", "known_error": "In 25 pure metals the vacancy's energy was 0.3 eV from the measured one on average and up to 1.1 eV off; no alloy or metallic compound was checked, and of magnetic compounds only two oxides, whose O vacancies were 0.3 and 0.9 eV too high."}, "notes": ["It is in a supercell of 84 atoms that repeats every 11.2 Å.", "Its cell was run without spin, so no moment was looked for.", "In the compound the chemical potential of Se is at most its element's, and wherever it is lower, the vacancy costs less by as much.", "An element's sites are numbered in the order in which the structure lists them.", "The values leave out spin–orbit coupling."], "caution": "The crystal's structure or ground state is in some doubt; see the notes after the results.", "structure": {"cell": {"a": 4.219, "c": 24.126}, "sites": [["Bi", "2c", 0, 0, 0.1301], ["Bi", "2d", "1/3", "2/3", 0.054], ["Bi", "2d", "1/3", "2/3", 0.2937], ["Bi", "2d", "1/3", "2/3", 0.5378], ["Se", "2c", 0, 0, 0.3616], ["Se", "2d", "1/3", "2/3", 0.7774]], "relaxed_in": "r²SCAN+rVV10", "starting_structure": "a calculated one from the Materials Project"}, "values": {"formation_energy_with_its_atom_put_in_its_element_eV": 0.8, "the_same_with_no_atom_moved_eV": 1.29, "element_as": "trigonal Se (space group P3_121)", "change_of_net_moment_muB": null}, "ground_state": {"method": "r²SCAN+rVV10", "program": "dft", "energy_above_hull_meV_per_atom": 58, "magnetic_order": "none"}, "notes_on_the_results": {"notes": ["Of the sites that DFT relaxed, the cheapest is Se1.", "Relaxing moves the nearest atoms: 6 Bi by between 0.03 Å inwards and 0.12 Å outwards.", "A learned potential (PET-OMat) gave DFT its first guesses, and found no other low minimum by pushing the atoms around this vacancy. Also relaxed: Se2, at the same energy (its largest move is Se's 0.20 Å).", "The remaining notes are on the crystal's structure and ground state.", "Learned potentials relaxed some other structures of this formula and put them higher, and DFT didn't calculate them, so one may still be lower."]}, "run_times": {"this_property": ["The learned potential PET-OMat, relaxations of a supercell with a vacancy (83 atoms, 2 defect positions): 54 s on 16 vCPUs (AMD EPYC).", "r²SCAN+rVV10 relaxation in a fixed cell, 3 runs (12 k-points): from 3.5 min to 4.4 min (both of those: 83 atoms, 6 steps) on 16 vCPUs (AMD EPYC), summing to 12 min.", "r²SCAN+rVV10 single point, 2 runs (12 atoms): 46 s (84 k-points) and 1.8 min (504 k-points) on 4 vCPUs (Intel Xeon).", "r²SCAN+rVV10 single point, 5 runs: from 1.7 min (83 atoms, 12 k-points) to 9.8 min (84 atoms, 72 k-points) on 16 vCPUs (AMD EPYC), summing to 30 min.", "Together these used 12 vCPU-hours.", "Its runs, timed or not, include those on the perfect crystal, but not any shared ones behind its element's energy."]}}